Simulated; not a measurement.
{"formula": "Ni2AsSe3", "space_group": "P-3m1", "property": "optical response and colour of a metal", "method": {"name": "r²SCAN+rVV10", "program": "dft", "known_error": "In our tests on 21 metals, its reflectance near 633 nm missed the measured one by 4 percentage points in the median, but by 19 to 28 in copper, TiN and AuAl₂, and in an earlier test by 38 in VN."}, "notes": ["The spectrum is that of independent particles, without local fields or spin–orbit coupling. The free electrons' damping isn't calculated, but taken as 0.1 eV. The transitions between bands are smeared by 0.1 eV, and their lifetimes, which would smooth peaks and dips, are left out.", "A reflectance is a flat surface's at normal incidence, and the colour is that of its mirror reflection in daylight. They and ε are means over polarisations. The film is free-standing and has that mean ε, and the sunlight is AM1.5G. The sphere is far smaller than the wavelength, and a value for a range is a mean over photon energy.", "Local fields would change ε most for light polarised perpendicular to its layers.", "The lowest plasmon is taken as the first energy at which ε₁ rises through zero with an ε₂ under 2, or under 5 if that zero is sharp. The strongest peak of energy loss can lie far higher. Over 8 eV ε₁ often grazes zero, so the plasmon can be many eV wide, and another zero could have counted. Its energy hasn't been tested against measurement."], "values": {"unscreened_plasma_energy_of_free_electrons_eV": 4.51, "least_unscreened_plasma_energy_over_polarisations_eV": 3.53, "polarisation_of_plasmon_and_onset": "across c", "lowest_plasmon_eV": 20.96, "interband_onset_eV": null, "reflectance_percent": {"450 nm": 61, "550 nm": 63, "633 nm": 62, "650 nm": 62}, "permittivity_at_633_nm": {"ε1": -6.8, "ε2": 23}, "interband_ε2": {"0.5 eV": 81, "0.75 eV": 50, "1 eV": 48, "1.25 eV": 37, "1.5 eV": 25, "2 eV": 23, "3 eV": 10, "5 eV": 4.9}, "plasmonic_quality_−ε1/ε2_at_633_nm": 0.3, "colour_CIELAB": {"L*": 83, "a*": 0, "b*": 1, "C*": 1}, "sunlight_absorbed_by_an_opaque_piece_percent": 34, "daylight_through_a_10_nm_film_percent": 21, "width_of_hyperbolic_range_eV": 0.0, "absorption_of_a_small_sphere_in_water_um2_per_um3": {"400 to 700 nm": 16, "700 to 1350 nm": 4.2}, "mean_interband_ε2_from_800_to_2500_nm": 45}, "structure": {"cell": {"a": 7.128, "c": 4.752}, "sites": [["Ni", "1a", 0, 0, 0], ["Ni", "3e", 0.5, 0, 0], ["As", "2d", "1/3", "2/3", 0.2661], ["Se", "6i", 0.1718, 0.8282, 0.7521]], "relaxed_in": "r²SCAN+rVV10", "starting_structure": "a calculated one from the Alexandria database"}, "ground_state": {"method": "r²SCAN+rVV10", "program": "dft", "energy_above_hull_meV_per_atom": 76, "magnetic_order": "none"}, "notes_on_the_results": {"notes": ["The free electrons' plasma energy is 4.51 eV (4.9 across c and 3.5 along c). The plasmon is given for light polarised across c, where the crystal conducts best. That polarisation's ε₁ first rises through zero at 5.80 eV, but with an ε₂ of 3.1 that is too damped to count as a plasmon. With such a loss a zero counts only if its width is under a fifth of its energy, and this one's width is 1.97 eV. The lowest zero that is sharp, or has little loss, is the plasmon at 20.96 eV.", "For light polarised across c, the ε₂ of the transitions between bands is already over 1 at 0.3 eV, the lowest energy that is looked at, so no onset is given. A clear window, in which it stays under 1 just above the plasmon, is looked for only where the plasmon lies under 5 eV.", "The absorption of a small sphere of it in water has no strong, clear peak between 0.5 and 5 eV, but rises to 102 μm² per μm³ by 5 eV. The sphere's plasmon needs ε₁ near −3.5 and a small ε₂.", "From 5.80 eV to 7.12 eV, ε₁ is negative for one polarisation and positive for another, and that is the widest of several such stretches. But to count as hyperbolic it has to be larger in size than ε₂ in both, and no such range is 0.05 eV wide. Within that stretch it comes nearest at 6.56 eV, where ε is 1.3 + 3.4i across c and −1.4 + 2.4i along c."]}, "run_times": {"this_property": ["r²SCAN+rVV10 single point with independent-particle optics (12 atoms, 288 k-points, 182 bands, k·p interpolation between the k-points): 3.7 min on 4 vCPUs (Intel Xeon)."]}}